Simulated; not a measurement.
{"formula": "BaNb2O6", "space_group": "C222_1", "property": "lattice thermal conductivity", "of": {"temperature_K": 600}, "method": {"name": "the phonons' Boltzmann equation with three-phonon, four-phonon and isotope scattering, and wave-like tunnelling between branches, on forces from r²SCAN", "program": "The DFT code, phono3py 4.13 and FourPhonon 1.3, with our own scripts for the force constants", "known_error": "In our tests near 300 K, some in PBEsol, crystals that were too anharmonic for this method or had imaginary modes came out at 0.3 to 4 times the measured value."}, "notes": ["An element's sites are numbered in the order in which the structure lists them.", "Wavevectors q are in the reciprocal axes of the conventional cell.", "The remaining notes are on the crystal's structure and ground state.", "A real form can lie above another if it is made at high pressure or temperature. DFT can also misrank two forms, as r²SCAN puts rutile above anatase, and hcp Co above bcc.", "In a wide-gap oxide of Ti, V, Nb, Ta, Mo or W, the gap in r²SCAN is typically 0 to 15% below the measured edge of absorption, by our tests."], "caution": "Some of these results are doubtful; see the notes after them.", "structure": {"cell": {"a": 7.821, "b": 12.28, "c": 10.34}, "sites": [["Ba", "4b", 0, 0.0735, 0.25], ["Ba", "4b", 0, 0.6304, 0.25], ["Nb", "8c", 0.2284, 0.3617, 0.0722], ["Nb", "8c", 0.2318, 0.1431, 0.9228], ["O", "4a", 0.1979, 0, 0], ["O", "4a", 0.8089, 0, 0], ["O", "8c", -0.0003, 0.3799, 0.4649], ["O", "8c", -0.0021, 0.1589, 0.6146], ["O", "8c", 0.2197, 0.201, 0.3914], ["O", "8c", 0.2147, 0.4189, 0.25], ["O", "8c", 0.2191, 0.2035, 0.1078]], "relaxed_in": "r²SCAN", "starting_structure": "a measured one from the Crystallography Open Database"}, "values": {"conductivity_W_per_m_K": null}, "ground_state": {"method": "r²SCAN", "program": "dft", "energy_above_hull_meV_per_atom": 7, "magnetic_order": "none"}, "notes_on_the_results": {"notes": ["The conductivity isn't settled, since at 600 K the calculated widths of its phonons are on average 8.5% of their frequencies, and we trust this perturbation theory only up to 8%. The fitted force constants give no imaginary phonon.", "The solution itself came to 1.51 W/(m K), as a mean over directions. That and the figures below may be far off, and count as no values. In our tests, crystals that were too anharmonic mostly came out at 0.4 to 0.9 times their measured conductivities, but CuI at 4 times. The force constants were fitted to the forces in 70 randomly displaced supercells, with Born charges found by perturbation theory with r²SCAN.", "By direction, the solution came to 1.67 W/(m K) along a, 1.48 along b and 1.37 along c.", "The heat capacity is 2.79 MJ/(m³ K). In displacements as large as classical thermal motion's, the cubic forces are 21% of the harmonic ones. The strongest bonds set that figure, which says little of a loosely held atom. Over all the modes, most of which carry little heat, the phonons' widths are on average 8.5% of their frequencies. Four-phonon collisions make 17% of the scattering of those that carry the heat.", "Half of the heat is carried by phonons below 54 cm⁻¹, and nine tenths below 480, in a spectrum that reaches 899. Half is carried by free paths of over 5.6 nm, in modes that hold 0.58% of the heat capacity. Half is carried by phonons that are faster than 2.5 km/s, and half by those that live longer than 2.3 ps. These medians follow whichever modes still carry the heat, so more scattering can raise them.", "By frequency, in steps of 100 cm⁻¹ from zero, the shares of the heat are 65, 14, 5, 4, 2, 3, 1 and 3%, with 2% above 800. By branch, counted from the lowest at each wavevector, the first 6 carry 21, 22, 11, 4, 0 and 0%, and the other 102 together 42%.", "These are the 8 modes with the largest shares of the heat on this mesh of 150 wavevectors, each with its number of equivalent wavevectors, its frequency, speed and lifetime, and their joint share: branch 3 at q = (0, 0, 1/5), ×2, 37 cm⁻¹, 4.7 km/s, 7.3 ps, 4.0%; branch 2 at q = (0, 1/3, 1/5), ×4, 35 cm⁻¹, 3.0 km/s, 6.2 ps, 3.4%; branch 1 at q = (1/5, 0, 0), ×2, 25 cm⁻¹, 2.8 km/s, 10 ps, 3.0%; branch 4 at q = (1/5, 0, 1/5), ×4, 56 cm⁻¹, 4.5 km/s, 2.6 ps, 3.0%; branch 2 at q = (0, 0, 1/5), ×2, 21 cm⁻¹, 3.0 km/s, 13 ps, 2.9%; branch 2 at q = (0, 1/3, 0), ×2, 29 cm⁻¹, 3.2 km/s, 7.2 ps, 2.9%; branch 2 at q = (1/5, 0, 0), ×2, 27 cm⁻¹, 3.0 km/s, 8.0 ps, 2.6%; branch 1 at q = (1/5, 1/3, 1/5), ×8, 42 cm⁻¹, 2.4 km/s, 4.0 ps, 2.5%. The modes nearest Γ also stand for the longer waves that the mesh misses, so their shares, and those of the lowest frequencies, depend on the mesh. The four-phonon rates are sampled at random, so the lifetime and share of a mode that is scattered mostly that way can be far off.", "It would be 9% higher without four-phonon scattering, the same with one isotope of each element, and the same by relaxation times. Tunnelling between modes gives 60% of it, or 0.90 W/(m K), which is left out of the shares of the heat above. Our own correction for the longest sound waves, which phono3py's mesh samples poorly, gives 7% of the conductivity. In grains of 100 nm, whose walls scatter every phonon, it is 1.45 W/(m K), or 96% as much. Of the heat in those grains, tunnelling aside, half is carried below 56 cm⁻¹ and nine tenths below 504, and the lowest three branches carry 49%. With the bulk crystal's tunnelling, the conductivity within such a grain is 1.61 W/(m K) along a, 1.43 along b and 1.30 along c. Tunnelling isn't calculated again for the mean values without four-phonon scattering, with one isotope of each element and in grains, but is held at 0.90 W/(m K).", "By the fitted force constants, the lowest optical mode at Γ is 42 cm⁻¹, with 43% of its kinetic energy on O, 40% on Nb (22% on Nb1 and 19% on Nb2) and 17% on Ba (12% on Ba1); and the lowest mode of the waves that double the cell, at q = (0, 0, 1/2), is 34 cm⁻¹, moving the atoms mostly along b, with 43% of its kinetic energy on Nb (22% on Nb1 and 21% on Nb2), 35% on Ba (24% on Ba2 and 12% on Ba1) and 22% on O. Under 40 cm⁻¹ the fit can be off by tens of cm⁻¹, and can hide a weak instability.", "At 600 K its phonons are strongly damped. Heat then also shifts their frequencies, which is left out, and can change the value by a third or more.", "A separate calculation of its harmonic spectrum, by frozen waves, found no imaginary mode at its own wavevectors.", "The remaining notes are on the crystal's structure and ground state.", "The crystal lies 7 meV per atom above another structure of this formula, a measured one (COD 1534920) in space group P2_1/c."]}, "run_times": {"this_property": ["Drawing of randomly displaced supercells: 3 s on 4 vCPUs (Intel Xeon).", "r²SCAN single point, 72 runs: from 8 s (108 atoms, 2 k-points) to 44 s (180 atoms, 4 k-points) on 16 vCPUs (AMD EPYC), summing to 24 min.", "r²SCAN single point, 2 runs (108 atoms, 1 k-point): 17 s each on 4 vCPUs (AMD EPYC).", "r²SCAN DFPT permittivity and Born charges with their ground state (36 atoms, 24 k-points, further k-points of its own for the field's response): 58 s on 16 vCPUs (AMD EPYC).", "phono3py and FourPhonon, phonon Boltzmann transport with three-phonon scattering and randomly sampled four-phonon processes, after a fit of force constants to given forces (36 atoms, 150 three-phonon q-points): 11 min on 16 vCPUs (AMD EPYC).", "Together these used 9.7 vCPU-hours."]}}